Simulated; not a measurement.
{"formula": "Mn2FeAl", "space_group": "Imm2", "property": "surface energy and work function", "of": {"face": "(0 1 1)", "terminations": ["Mn, with Mn at 0.89 Å and Fe at 1.74 Å beneath it as cut", "Al, with Fe at 0.90 Å beneath it as cut"]}, "method": {"name": "r²SCAN on a slab", "program": "dft", "known_error": "In our r²SCAN tests on four faces of Fe and Ni, work functions were 0.25 to 1.0 eV too low, and Fe's mean surface energy matched measurement; other magnets' are untested."}, "notes": ["The slab was started in the crystal's magnetic order, and no other was tried at the face.", "The surface stress is rough: in our test on one face of a metal, it went from 0.8 to 1.9 N/m with the mesh and the thickness.", "The moments are sizes, for each element's outermost atoms, however deep those lie. Each is within a sphere whose radius is about 0.4 of its atom's shortest bond, so a change in that bond at the face changes the value by that alone.", "The cut breaks 34.1 Mn–Al (2.58 to 2.73 Å), 20.4 Mn–Fe (2.63 to 2.80 Å), 6.8 Fe–Al (2.73 Å) and 6.8 Mn–Mn (2.75 Å) bonds per nm², for the two new faces together.", "The slab's two sides differ, so its energy and stress are their means, and any pair of numbers is in the order of the terminations.", "The slab is bare and stoichiometric. A learned potential (PET-OMat) chose its cut and starting positions, from which r²SCAN relaxed it, with its middle held. A reconstruction may have been missed, and no other thickness was tried.", "The remaining notes are on the crystal's structure and ground state.", "r²SCAN puts the magnetic metals Cr, Fe and Co too low in energy beside many of their compounds, so one that has been made can seem unstable, most of all where that element is among its competing phases.", "r²SCAN can give a metal moments that are too large, or that the real one lacks, and can choose the wrong order.", "r²SCAN's large moments on Mn made several metals' volumes over 5% too large in our tests."], "values": {"mean_surface_energy_J_per_m2": 2.15, "work_function_eV": [3.66, 4.28], "mean_tensile_surface_stress_averaged_over_directions_N_per_m": 1.0, "outer_atoms_move_out_from_slab_middle_A": [{"Mn": 0.03}, {"Al": -0.04}], "moment_within_spheres_of_topmost_atoms_μB": [{"Mn": 3.98, "Fe": 2.37}, {"Mn": 3.26, "Fe": 2.71}], "their_moment_within_spheres_in_the_crystal_μB": [{"Mn": 3.22, "Fe": 2.27}, {"Mn": 3.18, "Fe": 2.27}]}, "structure": {"cell": {"a": 3.42, "b": 3.987, "c": 7.6}, "sites": [["Mn", "2a", 0, 0, 0], ["Mn", "2b", 0, 0.5, 0.2493], ["Fe", "2a", 0, 0, 0.5086], ["Al", "2b", 0, 0.5, 0.7543]], "relaxed_in": "r²SCAN", "starting_structure": "a calculated one from the Alexandria database", "slab": {"atoms": 24, "thickness_A": 10.6, "surface_cell": {"a": 3.42, "b": 8.58, "gamma": 90.0}}}, "ground_state": {"method": "r²SCAN", "program": "dft", "energy_above_hull_meV_per_atom": 25, "magnetic_order": "antiferromagnetic"}, "notes_on_the_results": {"notes": ["Another cut of this face gives 2.13 J/m², as the mean of its two sides.", "The remaining notes are on the crystal's structure and ground state.", "The crystal's relaxation began in space group F-43m with 4 atoms in the primitive cell, and didn't keep that symmetry."]}, "run_times": {"this_property": ["The learned potential PET-OMat, first guess at the structure, which DFT may not use (8 atoms): 9 s on 4 vCPUs (AMD EPYC).", "The learned potential PET-OMat, screening and relaxations of candidate slabs, 3 runs (at most 96 atoms): from 37 s (1 face) to 81 s (13 faces) on 16 vCPUs, summing to 2.7 min.", "r²SCAN relaxation in a fixed cell (40 atoms, 28 k-points, spin-polarised, cell with vacuum, 5 steps): 3.4 min on 16 vCPUs (Intel Xeon).", "r²SCAN single point, 2 runs (spin-polarised): 5 s (8 atoms, 2,046 k-points) and 7 s (40 atoms, 66 k-points, cell with vacuum) on one H100 GPU.", "r²SCAN single point (8 atoms, 2,016 k-points, spin-polarised): 42 s on 4 vCPUs (AMD EPYC 9R45).", "r²SCAN relaxation in a fixed cell, 3 runs (spin-polarised, cell with vacuum, 5 steps): from 44 s (16 atoms, 110 k-points) to 80 s (24 atoms, 55 k-points) on 16 vCPUs (AMD EPYC), summing to 2.9 min.", "r²SCAN single point, 4 runs (spin-polarised): from 34 s (8 atoms, 2,128 k-points) to 1.8 min (24 atoms, 112 k-points, cell with vacuum) on 16 vCPUs (AMD EPYC), summing to 4.3 min.", "Together these used 3.6 vCPU-hours and 12 s of an H100.", "These runs were for 4 cuts of its faces together."]}}